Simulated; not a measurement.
{"formula": "Ce2Pt2Cd", "space_group": "P4/mbm", "property": "a calculation that gave no result", "of": {"calculation": "harmonic phonons", "settings": {"functional": "r2SCAN", "listed": true, "wide": true}}, "method": {"name": "harmonic phonons, for the crystal as relaxed in r²SCAN", "program": "dft"}, "notes": ["The remaining notes are on the crystal's structure and ground state.", "r²SCAN leaves the 4f electron of trivalent Ce at the Fermi level, which can make an insulator a metal. A partly filled 4f shell has several states in r²SCAN, and a calculation can end in one that is up to 0.1 eV per atom above the lowest.", "r²SCAN can give a metal moments that are too large, or that the real one lacks, and can choose the wrong order."], "caution": "Some of these results are doubtful; see the notes after them.", "structure": {"cell": {"a": 7.837, "c": 3.839}, "sites": [["Ce", "4g", 0.1709, 0.6709, 0], ["Pt", "4h", 0.3678, 0.8678, 0.5], ["Cd", "2b", 0, 0, 0.5]], "relaxed_in": "r²SCAN", "starting_structure": "a calculated one from the Materials Project"}, "ground_state": {"method": "r²SCAN", "program": "dft", "energy_above_hull_meV_per_atom": 0, "magnetic_order": "antiferromagnetic", "kind_of_order_is_decided_in_this_method": false}, "notes_on_the_results": {"notes": ["The spectrum isn't settled, since shifts of the atoms by about 0.003 Å changed the energy or the moments by more than harmonic forces allow.", "The remaining notes are on the crystal's structure and ground state.", "The magnetic order is undecided, since the lowest states are too close to rank with confidence.", "In its magnetic order, a distortion shifts atoms by up to 0.01 Å, which is averaged out in the structure that is given."]}, "run_times": {"this_calculation": ["r²SCAN single point, 4 runs (20 atoms, 128 k-points, spin-polarised): 6.3 to 29 min each on 16 vCPUs (Intel Xeon), summing to 91 min.", "r²SCAN single point, 15 runs (spin-polarised): from 16 min (20 atoms, 128 k-points) to 1.7 h (40 atoms, 64 k-points) on 32 vCPUs, summing to 12 h.", "r²SCAN single point, with its SCF unconverged, 60 runs (spin-polarised): from 24 min (20 atoms, 128 k-points) to 4.1 h (40 atoms, 64 k-points) on 16 vCPUs, summing to 124 h.", "Together these used 2389 vCPU-hours."]}}